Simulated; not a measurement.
{"formula": "Y4Ga2O", "space_group": "P2_1/m", "property": "plasma frequency and Fermi velocity", "method": {"name": "r²SCAN", "program": "The DFT code and BoltzTraP2 26.3.1", "known_error": "In our tests on 28 metals, its plasma frequencies missed the measured ones by 13% in the median and were mostly too high, most of all in the magnets Fe and FeSn, at 1.7 and 2.6 times the measured."}, "notes": ["BoltzTraP2 interpolated the bands from 189 irreducible k-points. The sums over the Fermi surface are at 300 K, without spin–orbit coupling. The plasma frequency is Drude's, unscreened. All electrons are taken to have one mean free path λ, which isn't calculated. Correlations that make electrons heavier are left out.", "These are the figures of the magnetic order that is given, and can change much with that order."], "caution": "The crystal's structure or ground state is in some doubt; see the notes after the results.", "values": {"plasma_frequency_eV": 1.93, "rms_fermi_velocity_1e5_m_per_s": 3.26, "resistivity_times_mean_free_path_1e-16_ohm_m2": 46.1, "lowest_plasma_frequency_eV": 1.32, "highest_plasma_frequency_eV": 2.6, "resistivity_times_mean_free_path_along_best_axis_1e-16_ohm_m2": 27.7, "resistivity_times_mean_free_path_along_worst_axis_1e-16_ohm_m2": 79.4, "spin_polarisation_of_current_percent": 6}, "structure": {"cell": {"a": 6.399, "b": 6.742, "c": 8.376, "beta": 109.05}, "sites": [["Y", "2e", 0.0637, 0.25, 0.3643], ["Y", "2e", 0.0975, 0.25, 0.9247], ["Y", "4f", 0.4919, 0.5039, 0.7388], ["Ga", "2e", 0.6996, 0.25, 0.0381], ["Ga", "2e", 0.7633, 0.25, 0.5718], ["O", "2e", 0.2691, 0.25, 0.1981]], "relaxed_in": "r²SCAN", "starting_structure": "a calculated one from the Alexandria database"}, "ground_state": {"method": "r²SCAN", "program": "dft", "energy_above_hull_meV_per_atom": 60, "magnetic_order": "ferromagnetic", "kind_of_order_is_decided_in_this_method": false}, "notes_on_the_results": {"notes": ["The plasma frequency is 2.60 eV at 7° from c, 1.62 at 7° from the normal to the bc plane and 1.32 along b, with a root mean square of 1.93.", "The resistivity times λ is 27.7 × 10⁻¹⁶ Ω m² at 7° from c, 61.2 at 7° from the normal to the bc plane and 79.4 along b, with a harmonic mean of 46.1.", "The mean plasma frequency is 1.40 eV for the majority spin and 1.32 eV for the minority spin, which add in squares. In these sums the two spins have 0.21 and 0.12 states per eV and atom, with root-mean-square velocities of 2.97 and 3.71 × 10⁵ m/s. With one relaxation time, the current's spin polarisation is 6%, in favour of the majority spin.", "The remaining notes are on the crystal's structure and ground state.", "The magnetic order is undecided, since no order with opposed spins was tried. DFT often gives a metal weak moments that the real one lacks, so this one's may not be real."]}, "run_times": {"this_property": ["r²SCAN single point with band energies, 3 runs (14 atoms, 240 k-points, spin-polarised): from 60 s (bands at 70 k-points) to 84 s (bands at 320 k-points) on 16 vCPUs (AMD EPYC), summing to 3.4 min.", "BoltzTraP2, band interpolation and Boltzmann transport, 2 runs (14 atoms, 13 bands): 4 s (70 irreducible k-points) and 4 s (189 irreducible k-points) on 4 vCPUs (Intel Xeon).", "Together these used 55 vCPU-minutes."]}}